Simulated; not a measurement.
{"step": "Ru(CH3)Cl(CO)3* → RuCl(CO)3* + CH3*", "face": "Ru(0001)", "about": "Part of a network of reactions for the thermal atomic layer deposition of Ru on itself. The slab was cut from the crystal at rev-vdW-DF2's lattice (a = 2.711, c = 4.276 Å), and is 6.4 Å thick, with its lowest 50% of atoms held. In rev-vdW-DF2's tests of this slab with Cl, CO and an adatom, a finer k-mesh than the energies' moved an energy of adsorption by up to 0.01 eV (0.5%), a wider cell (where the site was the same) by 0.01 eV (0.6%), and more held layers by 0.07 eV (3.3%), where the percentages are of those energies' mean size.", "method": "Plane-wave PAW DFT in our DFT code. rev-vdW-DF2 made the structures and vibrations, from starts that learned potentials proposed, and r²SCAN+rVV10, optB88-vdW and RPBE are single points on those structures. optB88-vdW is close kin to rev-vdW-DF2, so their agreement shows little, and RPBE has no dispersion, so it binds large fragments too weakly. A star marks what is adsorbed. Each fragment is alone in its cell on a clean face, where a film that grows is crowded and rough. Energies are electronic, with no zero-point energy unless they say so. The slab is Ru64, with its lowest 32 atoms held, in a cell of 1.02 nm² by 25 Å, with a dipole correction. Its k-mesh is 2×2 shifted for structures and 3×3 shifted for energies, which are extrapolated from a Gaussian smearing of 0.2 eV. Each energy had a search for lower electronic states. rev-vdW-DF2's also tested for a magnet, and the other methods have spin only where it found one. Wavenumbers are with the slab held still, so by the reduced mass the stretch of a bond to one of its atoms is too low, by up to about half where that atom is much the lighter. Reactants and products are each at their lowest found, and apart, from runs that aren't among those timed here. Atoms count as bonded within 1.22 times the sum of their covalent radii plus 0.1 Å, and hollows of different stacking aren't told apart.", "search": "The learned potential PET-MAD began 18 scans and 40 guesses with the bonds half made, and refined the lowest, which it also tried at 24 other places. Another learned potential climbed from 32 copies of the lowest tops. A second search began from a low pose of Ru(CH3)Cl(CO)3* that DFT had relaxed, and DFT also tried pulling that apart. DFT tried 2 of the lowest paths, and a lower one may exist. Moves between sites and conformers are taken to be faster than the step. One calculator jumped between all these structures, which is the likely cause of any warning on its trajectory's energy.", "known_errors": ["Against 15 barriers of small molecules on Ru, Rh, Ir and NiAl, derived from measurements (three are those of functionals that match molecular beams, one of them RPBE), the mean absolute error was 0.41 eV (46% of the mean size) in rev-vdW-DF2, 0.50 (55%) in r²SCAN+rVV10, 0.35 (39%) in optB88-vdW and 0.16 (18%) in RPBE. On average rev-vdW-DF2 put the 7 from the gas 0.56 eV (77%) too low, the 5 splittings on the surface 0.29 eV (31%) too low and the 3 recombinations 0.28 eV (22%) too high. In rev-vdW-DF2, 29 differences between them of over 0.2 eV (0.87 on average) were 58% off, and 86% had the right sign. So rev-vdW-DF2 missed our pass mark (0.2 eV and 25%, with differences under 50% off and 85% right in sign). RPBE met it. Trends between faces are barely tested. No measured case had a halogen, a precursor or a large ligand, or was on Mo or a silicide.", "In all 26 whole reactions that were checked against tabulated enthalpies (of metal halides, carbonyls and RuO₄), all four methods put the way from the gaseous precursor to the film too far uphill, by a mean 1.6 to 1.9 eV a molecule (47% to 57% of the mean size). Their spread doesn't show this error, and how it's shared among the steps is unknown.", "A random 162 steps were searched again on PET-MAD alone, about three times as hard and from another seed. In rev-vdW-DF2 its top was over 0.1 eV lower (about 14% of a typical barrier) in 24, and that much higher in 11. Only 10 of the lower ones were converged saddles that lead to the products, and those were at most 0.5 eV lower.", "As a test of the program alone, VASP made r²SCAN+rVV10 single points on the same structures for 1099 steps of smaller fragments without spin. Its barriers differed from our DFT code's by a mean 0.004 eV (0.6% of their mean size), and by at most 0.03."], "outcome": "On the lowest proposed path DFT found no saddle, and its start relaxed straight to the products. The top is no stationary point: DFT relaxed it with its reacting coordinates held where PET-MAD's path was highest, and with springs on any other bond within the adsorbate that was about to part.", "top_above_the_reactants_eV": {"r²SCAN+rVV10": 0.22, "optB88-vdW": 0.32}, "reaction_energy_eV": {"rev-vdW-DF2": -0.84, "r²SCAN+rVV10": -0.96, "optB88-vdW": -0.7, "RPBE": -0.63, "range": "0.33 eV, 42% of their mean size (0.26 eV without RPBE)", "signs": "agree"}, "rates": {"about": "By transition-state theory, at kT/h over the highest in free energy of the top and the two sides, with no tunnelling, diffusion or count of equivalent paths. Where two fragments meet, a constant is per site, and is to be multiplied by both coverages. The adsorbate's atoms vibrate harmonically on a rigid slab, with imaginary modes and those under 50 cm⁻¹ raised to that, which understates the entropy of what is loosely bound.", "°C": [200, 300, 400], "forward": {"rev-vdW-DF2_zero_point_change_to_the_top_eV": -0.08, "rev-vdW-DF2_prefactor_over_the_top_at_300_°C_per_s": "1.8e+12", "log10_rate_constant_per_s": {"rev-vdW-DF2": [10.3, 10.7, 10.9], "r²SCAN+rVV10": [10.7, 11.0, 11.2], "optB88-vdW": [9.7, 10.1, 10.5], "RPBE": [10.3, 10.6, 10.9], "range": [1.0, 0.9, 0.7], "range_without_RPBE": [1.0, 0.9, 0.7]}}, "backward": {"rev-vdW-DF2_zero_point_change_to_the_top_eV": 0.0, "rev-vdW-DF2_prefactor_over_the_top_at_300_°C_per_s": "1.7e+13", "log10_rate_constant_per_s": {"rev-vdW-DF2": [1.6, 3.7, 5.1], "r²SCAN+rVV10": [0.7, 2.9, 4.4], "optB88-vdW": [2.4, 4.3, 5.6], "RPBE": [3.7, 5.4, 6.6], "range": [3.0, 2.5, 2.2], "range_without_RPBE": [1.7, 1.4, 1.2]}}}, "in_rev-vdW-DF2": {"apart": {"Ru(CH3)Cl(CO)3*": "Ru to 3 Ru; C to 3 Ru; C to 1 Ru (×2); Cl to 1 Ru", "RuCl(CO)3*": "Ru to 3 Ru; C to 1 Ru (×2); C to 3 Ru; Cl to 1 Ru", "CH3*": "C to 3 Ru"}, "along_the_path": {"top": {"eV_against_the_top_on_the_structures_mesh": 0.0, "parting_Ru1–C2_Å": 3.06, "bonded": "Ru to 3 Ru; C to 3 Ru; C to 1 Ru (×2); Cl to 1 Ru"}, "after": {"eV_against_the_top_on_the_structures_mesh": -0.01, "parting_Ru1–C2_Å": 2.96, "bonded": "Ru to 3 Ru; C to 3 Ru; C to 1 Ru (×2); O to 1 Ru; Cl to 1 Ru"}}, "at_the_top": {"bonds_to_the_slab_Å": {"Ru1–Ru(s)": [2.66, 2.77, 2.8], "C2–Ru(s)": [2.26, 2.3, 2.34], "C6–Ru(s)": [2.03], "C10–Ru(s)": [2.04], "Cl12–Ru(s)": [2.42]}, "own_bonds_Å": {"C2–H4": 1.14, "Ru1–C6": 2.11, "C6–O7": 1.18, "Ru1–C8": 1.92, "C8–O9": 1.15, "Ru1–C10": 1.93, "C10–O11": 1.22, "Ru1–Cl12": 2.5}, "bader_charge_e": -1.14, "bader_charges_e": {"Ru1": 0.61, "C2": -0.41, "C6": 0.72, "O7": -1.09, "C8": 0.94, "O9": -1.09, "C10": 0.61, "O11": -1.1, "Cl12": -0.45}, "work_function_eV": {"clean": 5.3, "with_it": 5.54}, "d_band_centre_of_the_bonded_atoms_when_clean_eV": -1.46, "largest_move_of_a_slab_atom_Å": 0.19, "wavenumbers_cm-1": "37 47 52 63 75 92 112 156 164 194 199 225 226 233 298 358 374 384 387 425 441 441 463 483 489 566 573 1222 1227 1313 1542 1762 2003 2538 2631 2707", "structure_Å": "Ru1 0.00 0.00 2.28; C2 -1.72 -2.46 1.73; H3 -2.71 -2.03 2.08; H4 -1.78 -3.56 2.04; H5 -0.97 -2.06 2.45; C6 -1.91 0.91 2.20; O7 -2.72 1.25 2.99; C8 -0.14 0.25 4.18; O9 -0.22 0.48 5.30; C10 1.13 1.50 1.86; O11 1.74 2.49 2.27; Cl12 1.89 -1.63 2.40; Ru(s) -0.36 -1.61 0.02; Ru(s) -1.65 0.77 0.19; Ru(s) 1.05 0.77 -0.04; Ru(s) -1.64 -3.94 0.02; Ru(s) -3.03 -1.64 0.03; Ru(s) 2.40 -1.62 0.03"}}, "doubts": ["Some of these results are doubtful; see the notes after them."], "notes_on_the_results": {"doubts": ["Ru(CH3)Cl(CO)3* has a ligand that touches its Ru only by another atom than the usual C, which is 2.68 Å away.", "RuCl(CO)3* has a ligand that touches its Ru only by another atom than the usual C, which is 2.65 Å away."]}, "run_times": ["a search for a fragment's poses with the learned potential PET-MAD (76 atoms): 1,007 s on 16 vCPUs (AMD EPYC).", "a search for a step's saddles with the learned potential PET-MAD, 2 runs (76 atoms): 2,661 to 2,851 s each on 16 vCPUs (AMD EPYC, Intel Xeon).", "rev-vdW-DF2 search for a saddle and its ends in our DFT code, with the learned potential PET-MAD choosing the steps, 4 runs (76 atoms): 539 to 4,994 s each on 16 vCPUs (AMD EPYC, Intel Xeon).", "rev-vdW-DF2 relaxation of a slab in our DFT code (64 atoms): 29 s on 16 vCPUs (AMD EPYC).", "rev-vdW-DF2 single point on a slab in our DFT code, with a search for lower electronic states, 3 runs (64 to 76 atoms): 18 to 319 s each on 16 vCPUs (AMD EPYC).", "r²SCAN+rVV10 single point on a slab in our DFT code, with a search for lower electronic states, 2 runs (64 to 76 atoms): 115 to 183 s each on 16 vCPUs (AMD EPYC).", "optB88-vdW single point on a slab in our DFT code, with a search for lower electronic states, 2 runs (64 to 76 atoms): 35 to 85 s each on 16 vCPUs (AMD EPYC, Intel Xeon).", "RPBE single point on a slab in our DFT code, with a search for lower electronic states, 2 runs (64 to 76 atoms): 31 to 57 s each on 16 vCPUs (AMD EPYC).", "searches for saddles and their ends with a learned potential, and not DFT (76 atoms): 37 s on one shared H100.", "rev-vdW-DF2 force constants of an adsorbate by finite differences in our DFT code, 2 runs (76 atoms): 597 to 1,130 s each on 16 vCPUs (AMD EPYC, Intel Xeon)."]}